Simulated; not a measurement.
{"formula": "C9H10AgNO3", "space_group": "P2_1", "property": "point defect", "of": {"defect": "C vacancy", "site": ["C", "2a", 0.3004, 0.3284, 0.7041]}, "method": {"name": "r²SCAN+rVV10 supercell at one k-point, searched from several starting structures in PBEsol, corrected for its size, and set against HSE06's band edges", "program": "VASP 6.6.1, with our DFT code for the band edges and the permittivity, and pydefect 0.10.1 for the correction"}, "notes": ["Only the nearest neighbours are listed, so longer bonds may be left out.", "The remaining notes are on the crystal's structure and ground state.", "r²SCAN+rVV10 puts Cu's and Ag's filled d levels too high, so such a compound's gap is typically 0.6 to 1.1 eV too narrow, and can close."], "caution": "Some of these results are doubtful; see the notes after them.", "structure": {"cell": {"a": 7.269, "b": 7.122, "c": 8.883, "beta": 100.73}, "sites": [["Ag", "2a", 0.0484, 0.0006, 0.1224], ["C", "2a", 0.0482, 0.8106, 0.4047], ["C", "2a", 0.0808, 0.4837, 0.2415], ["C", "2a", 0.0921, 0.0711, 0.7686], ["C", "2a", 0.1122, 0.2359, 0.6883], ["C", "2a", 0.2219, 0.7235, 0.4176], ["C", "2a", 0.2392, 0.5596, 0.335], ["C", "2a", 0.3004, 0.3284, 0.7041], ["C", "2a", 0.3576, 0.4417, 0.8531], ["C", "2a", 0.4419, 0.0088, 0.1398], ["O", "2a", 0.3151, 0.8871, 0.0954], ["O", "2a", 0.41, 0.4791, 0.3503], ["O", "2a", 0.4108, 0.1722, 0.1786], ["N", "2a", 0.2272, 0.5984, 0.8589], ["H", "2a", 0.0367, 0.9379, 0.4696], ["H", "2a", 0.0948, 0.3544, 0.1793], ["H", "2a", 0.2146, 0.01, 0.8406], ["H", "2a", 0.2233, 0.6793, 0.7637], ["H", "2a", 0.2772, 0.6843, 0.95], ["H", "2a", 0.303, 0.4231, 0.6077], ["H", "2a", 0.3456, 0.7841, 0.4882], ["H", "2a", 0.3552, 0.3509, 0.952], ["H", "2a", 0.4077, 0.2218, 0.7016], ["H", "2a", 0.4047, 0.3649, 0.2876]], "relaxed_in": "r²SCAN+rVV10", "starting_structure": "a measured one from the Crystallography Open Database"}, "values": {"stable_charges": null, "transition_levels": null, "formation_energy_with_fermi_level_at_valence_band_top_eV": null, "formation_energy_with_fermi_level_in_mid_gap_eV": null}, "ground_state": {"method": "r²SCAN+rVV10", "program": "our DFT code", "energy_above_hull_meV_per_atom": 184, "magnetic_order": "none"}, "notes_on_the_results": {"notes": ["Charges from +2 to −2 were calculated, in a supercell of 96 atoms whose images lie 10.2 Å apart. There, at one mean-value k-point, away from Γ, VASP relaxed 16 defect structures with PBEsol, and then, with r²SCAN+rVV10, the best at each charge that the defect held. A relaxation stops, often at its first step in the second functional, once it is predicted to gain under 4 meV more in the first or 8 meV in the second, and that gain is counted. One that runs out of steps may have up to 50 meV left. The size correction (after Kumagai and Oba) uses a static permittivity of 3.4 to 3.9 by axis. Of three sites it is on the one that is lowest at a charge of 0, by 0.61 and 3.29 eV in PBEsol. Its other charges were started only there, and on another site its levels may differ. Of the nine sites that C has, only three were calculated.", "The band edges are HSE06's, by our DFT code, 4.4 eV apart. Aligned by the mean electrostatic potential, HSE06's valence-band top lies 0.57 eV below r²SCAN+rVV10's, and its conduction-band bottom 0.42 eV above r²SCAN+rVV10's, whose gap is 3.39 eV with the supercell's settings. Unless it is said below, a deep level stays put while those edges move, so its depth changes by that edge's shift.", "The defect's levels aren't settled, since at a charge of +2 a run didn't finish or didn't settle, and at a charge of −2 the whole cell rearranged. Started from the same rearrangement, the perfect supercell gains nothing that matters in PBEsol, so the rearrangement is the defect's own, and reaches too far for this cell.", "The study goes on without counting those runs of the defect, so none of the numbers below is settled. That leaves no calculated state at a charge of +2, though one there may be stable. It may lie far lower, so any formation energy below may be far too high, and any charge beyond those that were calculated is a guess. The states that are counted give no level in the gap.", "At a charge of 0, one H atom nearby moves 2.1 Å, into the empty site, and then has 1 C at 1.09 Å, while one other H atom moves 1.5 Å, and 4 atoms have between them formed 2 C–H bonds of 1.09 Å.", "Formation energy, not settled: 0.10 eV with the Fermi level in mid-gap (0.10 eV at the valence-band top and 0.10 eV at the conduction-band bottom), with a chemical potential, counted from the element at 0 K, of 0.00 eV for C, in equilibrium with elemental C, solid CH₄ from the Materials Project, solid H₂O from the Materials Project and solid NH₃·H₂O. By these energies the crystal can't form from H₂, N₂ and O₂ at 1000 K and 1 bar (−0.71 eV for H, −1.03 eV for N and −1.10 eV for O), so, of the growths that its competing phases allow, the one that needs the least of those gases is taken, whether or not it is the best. These energies put the crystal 184 meV per atom above its competing phases of other formulas, so it is taken as level with them, which narrows the chemical potentials' range or fixes them.", "At a charge of +2 and −2 at least one starting structure didn't settle, or rearranged the whole cell, and is left out.", "These further numbers aren't settled. Another state at a charge of −2 isn't counted, since the whole cell rearranged. If it is counted, then by r²SCAN+rVV10's own states, at 0, −1 and −2, the uncounted state at a charge of −2 misses being stable by 0.68 eV."], "on_the_method": {"known_error": "This sort of defect wasn't checked systematically, but donors' levels deeper than 0.1 eV were 0.4 eV from measured ones on average, and anion vacancies' 0.6 eV; formation energies were 0.5 eV off for Schottky and Frenkel pairs, nearly all in halides, and a like calculation of neutral oxygen vacancies was 0.8 eV off."}}, "run_times": {"this_property": ["Our DFT code, r²SCAN single point, 2 runs (48 atoms): 10 s (24 k-points) and 22 s (90 k-points) on 16 vCPUs (AMD EPYC).", "Our DFT code, r²SCAN single point with band energies, 3 runs (48 atoms, 24 k-points): from 11 s (bands at 9 k-points) to 32 s (bands at 75 k-points) on 16 vCPUs (AMD EPYC), summing to 61 s.", "Our DFT code, HSE06 single point with band energies (48 atoms, 18 k-points, bands at 1 k-point): 2.6 min on 16 vCPUs (Intel Xeon).", "Our DFT code, r²SCAN single point with band energies (48 atoms, 40 k-points, bands at 4 k-points): 24 s on 16 vCPUs (Intel Xeon).", "Our DFT code, r²SCAN DFPT Γ-point phonons, permittivity and Born charges with their ground state (48 atoms, 24 k-points, further k-points of its own for the field's response): 4.7 min on 16 vCPUs (Intel Xeon).", "pydefect, finite-size charge corrections, 17 runs: 2 to 3 s each on 4 vCPUs (AMD EPYC), summing to 40 s.", "Its runs, timed or not, include those on the perfect crystal, and any on an element, but not those behind its hull of competing phases."]}}